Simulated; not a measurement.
{"reaction": "ZrMeCl3 → ZrMeCl2 + Cl", "what": "Loss of Cl from trichloro(methyl)zirconium as a radical, in the gas", "ligands": {"Me": "methyl"}, "about": "Each species is calculated as one uncharged molecule in vacuum, in its lowest form found, whatever its form in a real solid, liquid or vapour. Molecules are chosen to fill series, and some have never been made.", "series": ["Loss of Cl from MMeCl3 as a radical, in the gas", "Loss of X from ZrMeX3 as a radical, in the gas", "Loss of Cl from ZrCl3Z as a radical, in the gas"], "method": {"program": "Our DFT code, in Gaussian basis sets, with all electrons and scalar relativity (X2C).", "structures": "Shapes, conformers and spins were searched with the learned potential OrbMol-v2. The lowest few of each spin were then relaxed in PBE0-D3(BJ), which also gave the harmonic vibrations. That used x2c-TZVPPall on C and H, and the energies' basis on other atoms.", "energies": "Single points on those structures, each with a search for lower electronic states, in x2c-TZVPPall (quadruple zeta from K on) with added diffuse functions, and with no counterpoise correction. Open shells are unrestricted, and so is a singlet where that lowers it. Each species has the spin that is lowest in ωB97M-V, which is the main method. ωB97M(2) is a double hybrid. Its second-order term can fail badly for a partly filled d shell, above all in the first row.", "CCSD(T)": "On restricted Hartree–Fock orbitals, in x2c-TZVPPall, plus MP2's change on going to x2c-QZVPPall with added diffuse functions. Hf to Hg instead have cc-pwCVTZ-PP and cc-pwCVQZ-PP, with core potentials. The valence is correlated, with any shells just under it, and the rest is frozen. It isn't extrapolated to a complete basis.", "ωB97M-V in PySCF": "A repeat in a second code, PySCF, on the same structures, in def2-TZVPPD, which has core potentials beyond Kr and otherwise no relativity.", "thermal_terms": "An ideal gas at 1 bar, of rigid rotors with PBE0-D3(BJ)'s unscaled harmonic vibrations. The entropy of modes under about 100 cm⁻¹ is damped by Grimme's formula. Only one conformer counts, so entropies and free energies of floppy molecules are rough. All the methods share these terms, and the spin–orbit shift.", "charges_and_bond_orders": "Intrinsic charges and spin populations come from our DFT code's own form of intrinsic atomic orbitals, and bond orders are Wiberg–Mayer indices in similar orbitals.", "spin_orbit_coupling": "Its shift is that of self-consistent two-component PBE0, in a triple-zeta basis with spin–orbit core potentials on heavy atoms. A light degenerate radical has its first-order lowering instead, and a free F, Cl or Br atom has its hydride's shift plus that lowering (an atom's from our DFT code's built-in PBE atom)."}, "check_against_measurements": "This reaction counts as unchecked, as the check had too few cases like it. On 30 measured transition metals' bond enthalpies (nearly all to F, Cl or methyl, and none of them to Zr or Hf), ωB97M-V is off by a mean of 18 kJ/mol (4.8%), and passes the marks that were set beforehand.", "check_of_the_search": "Of 139 random reactions that were searched again, with 2.5 times the effort and other random starts, 0 of 263 species and 2 of 32 saddles came out over 4 kJ/mol lower. The largest fall in a barrier was 41 kJ/mol (13%). The reaction enthalpies moved by a mean of 0.1 kJ/mol (0.04%). That leaves out 1 whose repeat hadn't ended.", "products_less_reactants": {"enthalpy_at_298_K_kJ_per_mol": {"ωB97M-V": 496.8, "PBE0-D3(BJ)": 494.4, "r²SCAN-D4": 501.6, "ωB97M(2)": 495.9, "CCSD(T)": 493.6, "ωB97M-V in PySCF": 496.1}, "agreement": "The 6 values agree on its sign. They span 8 kJ/mol, or 2% of ωB97M-V's.", "its_parts_kJ_per_mol": {"ωB97M-V electronic energy": 503.9, "spin–orbit shift": -3.8, "PBE0-D3(BJ) zero-point energy": -6.1, "heating to 298 K": 2.8}, "PBE0-D3(BJ)_entropy_at_298_K_J_per_mol_K": 145, "ωB97M-V_Gibbs_energy_at_1_bar_kJ_per_mol": {"298 K": 454, "500 K": 425, "700 K": 396}, "D3(BJ)_dispersion's_part_of_PBE0's_value_kJ_per_mol": 8.1}, "the_broken_bond_in_PBE0-D3(BJ)": {"ligand": "Cl", "distances_Å": {"Zr–Cl": 2.329}, "bond_order": 1.04, "relaxed_force_constant_N_per_m": 237, "ligand's_intrinsic_charge_e": -0.34, "ligand's_Bader_charge_e": -0.62, "electronic_energy_to_part_the_unrelaxed_fragments_kJ_per_mol": 519, "their_relaxation_afterwards_kJ_per_mol": {"the rest": -19, "the ligand": 0}}, "ceilings_on_the_rate": {"method": "A rough ceiling, as no path was searched: the equilibrium constant, times the rate at which the two products would rejoin if every collision of hard spheres 5 Å across did so, and at most kT/h. A barrier to rejoining, a change of spin or the need to line up makes the real rate lower, perhaps by powers of ten. It's the forward rate alone, in the high-pressure limit, so a small molecule at a reactor's pressure can be far slower, and a surface far faster. The rates aren't checked against measurements, and an error of 10 kJ/mol changes one 8-fold at 300 °C. The methods share their entropies, whose error can be tenfold too, and isn't in the spread.", "200 °C": {"log10_of_the_rate_per_s": {"ωB97M-V": -37.5, "PBE0-D3(BJ)": -37.2, "r²SCAN-D4": -38.0, "ωB97M(2)": -37.4, "CCSD(T)": -37.1}, "spread_across_methods_in_powers_of_ten": 0.9, "in_ωB97M-V": {"set_by": "the products' parting", "ΔH_kJ_per_mol": 497, "log10_of_the_prefactor_of_exp(−ΔH/RT)_per_s": 17.4}}, "300 °C": {"log10_of_the_rate_per_s": {"ωB97M-V": -27.9, "PBE0-D3(BJ)": -27.7, "r²SCAN-D4": -28.4, "ωB97M(2)": -27.9, "CCSD(T)": -27.6}, "spread_across_methods_in_powers_of_ten": 0.7, "in_ωB97M-V": {"set_by": "the products' parting", "ΔH_kJ_per_mol": 497, "log10_of_the_prefactor_of_exp(−ΔH/RT)_per_s": 17.4}}, "400 °C": {"log10_of_the_rate_per_s": {"ωB97M-V": -21.2, "PBE0-D3(BJ)": -21.1, "r²SCAN-D4": -21.6, "ωB97M(2)": -21.2, "CCSD(T)": -21.0}, "spread_across_methods_in_powers_of_ten": 0.6, "in_ωB97M-V": {"set_by": "the products' parting", "ΔH_kJ_per_mol": 497, "log10_of_the_prefactor_of_exp(−ΔH/RT)_per_s": 17.3}}}, "species": [{"species": "ZrMeCl3", "name": "trichloro(methyl)zirconium", "formula": "CH3Cl3Zr", "spin": "singlet", "starts_relaxed": {"by the learned potential": 16, "by DFT, until clearly higher": 3}, "in_PBE0-D3(BJ)": {"bonds_to_the_centre": [{"ligand": "Me", "count": 1, "distances_Å": {"Zr–C": 2.174}, "bond_order": 0.94, "relaxed_force_constant_N_per_m": 206, "ligand's_intrinsic_charge_e": -0.3}, {"ligand": "Cl", "count": 3, "distances_Å": {"Zr–Cl": 2.329}, "bond_order": 1.04, "relaxed_force_constant_N_per_m": 237, "ligand's_intrinsic_charge_e": -0.34}], "angles_degrees": {"C–Zr–Cl": [105, 106], "Cl–Zr–Cl": [113]}, "centre's_charge_e": {"intrinsic": 1.33, "Bader": 2.32}, "dipole_moment_D": 1.32, "highest_filled_level_eV": -8.56, "orbital_gap_eV": 6.29, "zero_point_energy_kJ_per_mol": 99.1, "entropy_at_298_K_J_per_mol_K": 389, "strongest_harmonic_infrared_bands_[cm⁻¹,km/mol]": [[375, 17], [408, 162], [499, 98], [525, 67], [1402, 17]], "atoms_Å": "Zr 0.000 0.000 0.000; C -1.332 0.640 1.594; H -1.924 -0.204 1.963; H -2.017 1.413 1.232; H -0.756 1.051 2.430; Cl 1.154 1.915 -0.649; Cl 1.376 -1.621 0.950; Cl -1.387 -0.843 -1.670"}}, {"species": "ZrMeCl2", "name": "dichloro(methyl)zirconium", "formula": "CH3Cl2Zr", "spin": "doublet", "⟨S²⟩_in_ωB97M-V": 0.751, "starts_relaxed": {"by the learned potential": 24, "by DFT, until clearly higher": 5}, "in_PBE0-D3(BJ)": {"bonds_to_the_centre": [{"ligand": "Me", "count": 1, "distances_Å": {"Zr–C": 2.186}, "bond_order": 0.9, "relaxed_force_constant_N_per_m": 188, "ligand's_intrinsic_charge_e": -0.36}, {"ligand": "Cl", "count": 2, "distances_Å": {"Zr–Cl": 2.343}, "bond_order": 1.0, "relaxed_force_constant_N_per_m": 221, "ligand's_intrinsic_charge_e": -0.39}], "angles_degrees": {"C–Zr–Cl": [116], "Cl–Zr–Cl": [128]}, "centre's_charge_e": {"intrinsic": 1.13, "Bader": 1.86}, "centre's_intrinsic_spin_population": 1.04, "dipole_moment_D": 1.58, "highest_filled_level_eV": -5.8, "orbital_gap_eV": 3.55, "zero_point_energy_kJ_per_mol": 92.9, "entropy_at_298_K_J_per_mol_K": 368, "strongest_harmonic_infrared_bands_[cm⁻¹,km/mol]": [[366, 25], [386, 62], [482, 74], [518, 75], [1152, 24]], "atoms_Å": "Zr 0.000 0.000 0.000; C 0.145 -0.095 -2.179; H -0.463 0.665 -2.680; H 1.176 -0.016 -2.540; H -0.238 -1.082 -2.482; Cl -1.929 1.032 0.840; Cl 1.942 -0.597 1.169"}}, {"species": "Cl", "name": "chlorine atom", "formula": "Cl", "smiles": "[Cl]", "spin": "doublet", "⟨S²⟩_in_ωB97M-V": 0.752}], "run_times": ["search over shapes, conformers and spins, with the learned potential OrbMol-v2, 2 runs (7 to 8 atoms): 25 to 38 s each on 4 vCPUs (AMD EPYC).", "PBE0-D3(BJ) relaxations and vibrations, in our DFT code, 3 runs (1 to 8 atoms): 5 to 831 s each on 4 vCPUs (AMD EPYC, Intel Xeon).", "single points in four functionals, with PBE0's charges and bond orders, in our DFT code, 3 runs (1 to 8 atoms): 7 to 165 s each on 4 vCPUs (AMD EPYC, Intel Xeon).", "PBE0 single points without and with spin–orbit coupling, in our DFT code, 3 runs (2 to 8 atoms): 3 to 71 s each on 4 vCPUs (AMD EPYC).", "CCSD(T) in a triple-zeta basis, and MP2 in a quadruple-zeta one, in our DFT code (8 atoms): 43 s on 16 vCPUs (AMD EPYC).", "CCSD(T) in a triple-zeta basis, and MP2 in a quadruple-zeta one, in our DFT code (7 atoms): 243 s on 8 vCPUs (AMD EPYC).", "CCSD(T) in a triple-zeta basis, and MP2 in a quadruple-zeta one, in our DFT code (1 atoms): 4 s on 4 vCPUs (AMD EPYC).", "PBE0-D3(BJ) single points of the two unrelaxed fragments, in our DFT code (7 atoms): 14 s on 4 vCPUs (AMD EPYC)."]}